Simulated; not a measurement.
{"formula": "Ba2AgZn", "space_group": "P4/mmm", "property": "electric field gradients and quadrupole couplings", "method": {"name": "r²SCAN", "program": "dft", "known_error": "In our tests on 74 crystals, 83 quadrupole couplings of various elements lay typically 10% from the measured ones, and within 25% four times in five, though small ones can be far off."}, "notes": ["The gradients are for atoms at rest. Vzz is the tensor's principal value of largest size. A coupling is the size of eQVzz/h, for the isotope's tabulated quadrupole moment Q (Stone, IAEA, INDC(NDS)-0833, 2021)."], "caution": "Some of these results are doubtful; see the notes after them.", "structure": {"cell": {"a": 5.782, "c": 4.064}, "sites": [["Ba", "2e", 0, 0.5, 0.5], ["Ag", "1a", 0, 0, 0], ["Zn", "1c", 0.5, 0.5, 0]], "relaxed_in": "r²SCAN", "starting_structure": "a calculated one from the Alexandria database"}, "values": {"sites": {"Ba": {"Vzz_1e21_V_per_m2": -0.26, "asymmetry": 0.14, "isotope": "137Ba", "quadrupole_coupling_size_MHz": 1.47, "highest_NQR_line_MHz": 0.737}, "Ag": {"Vzz_1e21_V_per_m2": 2.4, "asymmetry": 0.0}, "Zn": {"Vzz_1e21_V_per_m2": -0.62, "asymmetry": 0.0, "Vzz_axis": "along c", "isotope": "67Zn", "quadrupole_coupling_size_MHz": 1.84, "highest_NQR_line_MHz": 0.551}}}, "ground_state": {"method": "r²SCAN", "program": "dft", "energy_above_hull_meV_per_atom": 43, "magnetic_order": "none"}, "notes_on_the_results": {"notes": ["At Ba and Ag, a coarser mesh of k-points may change the gradient by up to a quarter, or by 0.04 × 10²¹ V/m² where it is small.", "The remaining notes are on the crystal's structure and ground state.", "Another structure of this formula, one from OQMD in space group Amm2, lies 22 meV per atom below the crystal."]}, "run_times": {"this_property": ["r²SCAN single point with electric field gradients (4 atoms, 7,448 k-points): 18 s on 16 vCPUs (Intel Xeon).", "r²SCAN single point with electric field gradients (4 atoms, 2,744 k-points): 44 s on 4 vCPUs (Intel Xeon).", "Together these used 7.7 vCPU-minutes."]}}